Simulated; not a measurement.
{"formula": "Cs2LiGa3F12", "space_group": "R-3m", "property": "band gap", "method": {"name": "HSE06, without phonons or spin–orbit coupling, but for the values that name the coupling", "program": "dft"}, "notes": ["HSE06's band edges were sought on its k-mesh, at points where the ground state's bands lie at or near their edges, and where its own levels pointed to a narrower gap. So a place that symmetry doesn't fix is usually taken from those bands, and is only rough.", "Coordinates of k are in the reciprocal axes of the conventional cell."], "structure": {"cell": {"a": 7.249, "c": 17.523}, "sites": [["Cs", "6c", 0, 0, 0.37], ["Li", "3a", 0, 0, 0], ["Ga", "9d", 0.5, 0, 0.5], ["F", "18h", 0.1281, 0.8719, 0.1872], ["F", "18h", 0.1338, 0.8662, 0.9346]], "relaxed_in": "r²SCAN", "starting_structure": "a calculated one from the Alexandria database"}, "values": {"band_gap_eV": 8.04, "gap_type": "indirect", "valence_top_at": "near k = (0.28, 0, 1.28)", "conduction_bottom_at": "Γ", "least_direct_gap_eV": 8.18, "least_direct_gap_at": "Γ", "band_gap_with_spin_orbit_eV": 8.04}, "ground_state": {"method": "r²SCAN", "program": "dft", "energy_above_hull_meV_per_atom": 0, "band_gap_eV": 6.61, "magnetic_order": "none"}, "notes_on_the_results": {"notes": ["Spin–orbit coupling doesn't change the gap in r²SCAN on this structure, and so is taken not to change HSE06's."], "on_the_method": {"known_error": "In our tests on 19 halides to which it gave over 6 eV, HSE06 was 2 eV narrower than the measured gap on average."}}, "run_times": {"this_property": ["HSE06 single point with band energies (18 atoms, 3×3×3 k-mesh, bands at 4 k-points): 33 s on 16 vCPUs (Intel Xeon).", "r²SCAN+SOC single point with band energies (18 atoms, 50 k-points, with a search for the band edges over many further k-points): 10 s on 16 vCPUs (AMD EPYC).", "Together these used 11 vCPU-minutes.", "Of these, the runs added for a study of the band edges with spin–orbit coupling (methods run: r²SCAN+SOC) used 2.7 vCPU-minutes.", "A calculation may also rest on runs that weren't added for it."]}}